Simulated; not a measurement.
{"formula": "Ti4V3Cr5", "space_group": "Amm2", "property": "magnetic moments under pressure", "method": {"name": "r²SCAN, from cells of slightly less and more volume with the shape and atoms relaxed, at 0 K", "program": "dft", "known_error": "In our tests of r²SCAN on three strongly magnetic metals, the net moment's fall with pressure was within 12% of the measured one in two of them, but three times too small in YFe₂, and in 29 crystals whose d ln m/d ln V was 1 or more, another meta-GGA found no magnetic order in half, and typically differed by a factor of two in the rest."}, "notes": ["The remaining notes are on the crystal's structure and ground state.", "r²SCAN puts the magnetic metals Cr, Fe and Co too low in energy beside many of their compounds, so one that has been made can seem unstable, most of all where that element is among its competing phases."], "caution": "The crystal's structure or ground state is in some doubt; see the notes after the results.", "values": {"log_moment_slope_with_log_volume": 29.3, "hydrostatic_bulk_modulus_GPa": 128}, "structure": {"cell": {"a": 7.986, "b": 4.87, "c": 8.55}, "sites": [["Ti", "4c", 0.1916, 0, 0], ["Ti", "4c", 0.316, 0, 0.3321], ["V", "2a", 0, 0, 0.4927], ["V", "4c", 0.2534, 0, 0.6676], ["Cr", "2b", 0.5, 0, 0.8385], ["Cr", "4d", 0, 0.2444, 0.2502], ["Cr", "4e", 0.5, 0.2428, 0.0804]], "relaxed_in": "r²SCAN", "starting_structure": "a guess, made by putting other elements into another crystal's structure, and relaxing or resizing it with learned potentials"}, "ground_state": {"method": "r²SCAN", "program": "dft", "energy_above_hull_meV_per_atom": 87, "magnetic_order": "antiferromagnetic", "kind_of_order_is_decided_in_this_method": false}, "notes_on_the_results": {"notes": ["With 2% less and more volume (steps of 0.02 in ln V), and the shape and atoms relaxed, in the same magnetic order, the pressure changes by +2.85 and −2.28 GPa, which is a bulk modulus of 128 GPa. Each 1% of volume changes a by 0.23%, b by 0.45% and c by 0.33%.", "The integral of the spin density's size, which is 0.35 μB per atom, changes by −66.78% when squeezed and by +50.27% when stretched, so d ln m/d ln V is 29.26.", "The remaining notes are on the crystal's structure and ground state.", "The magnetic order is undecided, since the lowest states are too close to rank with confidence. DFT often gives a metal weak moments that the real one lacks, so this one's may not be real."]}, "run_times": {"this_property": ["r²SCAN relaxation in a fixed cell, 10 runs (12 atoms, 600 k-points, spin-polarised): from 3.5 min (3 steps) to 13 min (4 steps) on 16 vCPUs (Intel Xeon), summing to 90 min."]}}